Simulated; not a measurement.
{"material": "Pm-3m TmTl(100) on Fm-3m VN(100)", "family": "joints between two conductors", "design": {"substrate": "VN", "film": "TmTl", "fit": 1}, "method": "One abrupt interface between two stoichiometric slabs in vacuum, at 0 K, with the film strained to the substrate. Indices are on the axes of each space group's standard setting. Each crystal was relaxed beforehand in r²SCAN+rVV10 in VASP. The learned potential PET-MAD ranked its faces and endings, and with D3 chose the arrangement, and but for magnetic metals and some other magnets set the film's thinning and inner displacements and each slab's far face, which DFT holds as they are. r²SCAN+rVV10 in our DFT code (PAW, 480 eV, dipole correction) relaxed up to 6 Å on each side of the interface, and the same atoms of each slab alone, for up to three pairs of endings. The values are those of the pair with the highest work of separation less the cost of its two cuts, which is the potential's less what the bare slabs gain in DFT.", "check_against_measurements": {"summary": "The works were compared with published values for 30 pairs. The 6 pairs of solid elements, whose values rest on estimated surface energies, were 0.27 J/m² off (root mean square), but the 24 of a metal on a carbide, nitride or boride, mostly measured as liquid drops and then raised by 28% (the median by which the solid metals' calculated surface energies exceed their liquids' measured surface tensions), were 1.3 J/m² too high on average, and their differences hardly beat predicting none (1.15 against 1.26 J/m²). The work functions of 41 faces, nearly all of elements, were 0.31 eV off, and 0.11 eV too low on average. Works between other compounds, and the distance, are unchecked. About a fifth of the library was added after this comparison: most of its magnets, ordered alloys and semimetals, every crystal of over 24 atoms, and those with Pr, Nd or a noble gas.", "properties": {"work of separation": {"bar": "missed, with an error in a change of 1.18 J/m², against a bar of 0.45 and 1.44 for predicting no change", "least_change_taken_as_resolved": "1.45 J/m²"}, "contact potential": {"bar": "missed, with an error in a change of 0.41 eV, against a bar of 0.30 and 0.82 for predicting no change", "least_change_taken_as_resolved": "0.45 eV"}}}, "known_limit": "Where our DFT code holds a lanthanide's 4f shell in the core, it uses pslibrary's PAW files with an added f projector. That projector was set by agreement with VASP, so a repeat in VASP isn't wholly independent.", "warnings": ["VN is taken to have no magnetic order, and so has no spin here, whether or not r²SCAN would give it a moment.", "The 4f electrons of Tm are held in the core, as for a trivalent atom, by pslibrary's PAW files with an added f projector that was set by agreement with VASP.", "Nothing tests how far the two crystals would react in time, or whether this interface could be grown. Other faces, endings or oxygen contents can give very different values."], "substrate": {"formula": "VN", "space_group": "Fm-3m", "lattice_lengths_A": [4.099, 4.099, 4.099], "face": "(100)", "cells_in_the_ending": 1, "outer_planes_before_relaxing": "VN, VN at 2.0 Å", "on_the_relaxed_bare_face": "each element's outermost atom lies at a depth of 0.0 Å for N and 0.3 Å for V", "bare_work_function_eV": 3.68}, "film": {"formula": "TmTl", "space_group": "Pm-3m", "lattice_lengths_A": [3.707, 3.707, 3.707], "face": "(100)", "cells_in_the_ending": 1, "outer_planes_before_relaxing": "Tm, Tl at 1.9 Å", "on_the_relaxed_bare_face": "each element's outermost atom lies at a depth of 0.0 Å for Tm and 1.7 Å for Tl", "note": "The lattice lengths are the unstrained crystal's, and the bare levels the strained film's.", "bare_work_function_eV": 3.52}, "fit": "5 cells of TmTl(100) on 8 of VN(100), with [02-1] along [001], in 67.2 Å² and 136 atoms; the film is strained by −1.1% and −1.1% in the plane and +2.4% along its normal", "values": {"work_of_separation_J_per_m2": 2.84, "shortest_distance_across_A": 2.22, "contact_potential_eV": -0.16}, "standard_errors": {}, "definitions": {"work_of_separation_J_per_m2": "The energy to part the interface into two relaxed slabs, with the film still strained.", "shortest_distance_across_A": "The shortest distance between an atom of the substrate and one of the film.", "contact_potential_eV": "The film's work function less the substrate's, on the bare faces that join."}, "search": ["the learned potential PET-MAD, with D3's dispersion, relaxed 32 placings of 2 pairs of endings, and has a work of separation of 2.62 J/m² for this one", "VN ends, before relaxing and in one cell of its face, in VN, VN at 2.0 Å", "TmTl ends, before relaxing and in one cell of its face, in Tm, Tl at 1.9 Å", "the potential has no spin, and was given Y in place of Tm"], "other_endings": [], "bonding": "shortest distance across 2.22 Å (Tm–N, the film's atom first); contacts within 1.17 times their covalent radii and 0.7 Å of both atoms' shortest: Tm–N 11.9 per nm² at 2.22–2.73 Å, Tm–V 6.0 per nm² at 2.82–2.85 Å", "structure": {"cell_A": [[5.797, 5.797, 0.0], [-5.797, 5.797, 0.0], [0.0, 0.0, 40.32]], "symbols": "V N V N V N V N V N V N V N V N V N V N V N V N V N V N V N V N V N V N V N V N V N V N V N V N V N V N V N V N V N V N V N V N V N V N V N V N V N V N V N V N V N V N V N V N V N V N V N V N Tl Tm Tl Tm Tl Tm Tl Tm Tl Tm Tl Tm Tl Tm Tl Tm Tl Tm Tl Tm Tl Tm Tl Tm Tl Tm Tl Tm Tl Tm Tl Tm Tl Tm Tl Tm Tl Tm Tl Tm", "substrate_atoms": 96, "positions_from_the_learned_potential_A": [[-1.45, 4.35, 7.28], [-2.89, 5.8, 7.03], [2.9, 8.69, 9.08], [-1.45, 4.35, 9.19], [-1.45, 4.35, 11.23], [-2.9, 2.9, 11.23], [-2.72, 2.89, 13.16], [-1.45, 4.44, 13.27], [-1.43, 4.43, 15.35], [-2.86, 2.92, 15.26], [-2.67, 2.69, 17.19], [-1.52, 4.3, 17.53], [-1.45, 7.25, 7.28], [-2.89, 8.7, 7.03], [-2.9, 5.79, 9.08], [-1.45, 7.24, 9.19], [-1.45, 7.25, 11.23], [-2.9, 5.8, 11.23], [-3.08, 5.81, 13.16], [-1.53, 7.26, 13.29], [-1.48, 7.18, 15.43], [-2.94, 5.78, 15.23], [-2.91, 5.78, 17.19], [-1.51, 7.24, 17.46], [1.45, 1.45, 7.28], [0.0, 2.9, 7.03], [0.0, 11.59, 9.08], [-4.34, 7.24, 9.19], [1.45, 1.45, 11.23], [0.0, 0.0, 11.23], [-5.6, 5.79, 13.16], [1.46, 1.54, 13.3], [-4.29, 7.31, 15.44], [-5.74, 5.81, 15.26], [-5.6, 5.91, 17.24], [1.48, 1.56, 17.62], [1.45, 4.35, 7.28], [0.0, 5.8, 7.03], [0.0, 2.9, 9.08], [1.45, 4.35, 9.19], [1.45, 4.35, 11.23], [0.0, 2.9, 11.23], [-0.16, 2.91, 13.16], [1.38, 4.36, 13.28], [1.43, 4.35, 15.39], [-0.02, 2.89, 15.2], [-0.02, 3.02, 17.08], [1.36, 4.45, 17.58], [1.45, 7.25, 7.28], [0.0, 8.7, 7.03], [0.0, 5.79, 9.08], [1.45, 7.24, 9.19], [1.45, 7.25, 11.23], [0.0, 5.8, 11.23], [0.01, 6.0, 13.16], [1.55, 7.24, 13.3], [1.55, 7.3, 15.44], [0.04, 5.85, 15.25], [-0.19, 5.7, 17.21], [1.52, 7.21, 17.54], [-4.35, 4.35, 7.28], [-5.79, 5.8, 7.03], [0.0, 8.69, 9.08], [-4.34, 4.35, 9.19], [1.45, 10.15, 11.23], [-0.0, 8.7, 11.23], [0.02, 8.54, 13.16], [1.47, 10.05, 13.29], [1.37, 10.11, 15.46], [-0.01, 8.65, 15.33], [0.07, 8.52, 17.28], [1.48, 10.08, 17.47], [4.35, 4.35, 7.28], [2.9, 5.8, 7.03], [-2.9, 8.69, 9.08], [-1.45, 10.14, 9.19], [-1.45, 10.15, 11.23], [2.9, 2.9, 11.23], [2.93, 3.07, 13.17], [-1.34, 10.13, 13.29], [-1.38, 10.18, 15.48], [-2.85, 8.74, 15.31], [2.72, 3.09, 17.27], [-1.39, 10.17, 17.45], [-1.45, 1.45, 7.28], [-2.89, 2.9, 7.03], [2.9, 5.79, 9.08], [-1.45, 1.45, 9.19], [-1.45, 1.45, 11.23], [2.9, 5.8, 11.23], [2.94, 5.61, 13.16], [4.37, 7.16, 13.29], [4.34, 7.17, 15.39], [2.91, 5.76, 15.24], [2.94, 5.81, 17.2], [-1.29, 1.41, 17.58], [-1.06, 4.83, 33.29], [-2.22, 7.15, 31.49], [-1.06, 4.84, 29.58], [-2.22, 7.15, 27.59], [-1.06, 4.83, 25.69], [-2.18, 7.13, 23.63], [-0.98, 4.71, 21.53], [-2.03, 7.12, 19.7], [2.42, 3.67, 33.29], [1.26, 5.99, 31.49], [2.42, 3.68, 29.58], [1.26, 5.99, 27.59], [2.42, 3.67, 25.69], [1.25, 5.98, 23.64], [2.31, 3.6, 21.58], [1.37, 6.06, 19.66], [3.58, 7.15, 33.29], [-3.38, 3.67, 31.49], [3.58, 7.15, 29.58], [-3.38, 3.67, 27.59], [3.58, 7.15, 25.69], [-3.36, 3.68, 23.68], [3.53, 7.28, 21.59], [-3.55, 4.0, 19.61], [-4.54, 5.99, 33.29], [0.1, 2.51, 31.49], [-4.53, 6.0, 29.58], [0.1, 2.51, 27.59], [-4.54, 5.99, 25.69], [0.08, 2.51, 23.7], [-4.55, 6.0, 21.72], [0.12, 2.17, 19.66], [0.1, 8.31, 33.29], [4.74, 4.83, 31.49], [0.1, 8.31, 29.58], [4.74, 4.83, 27.59], [0.1, 8.31, 25.69], [4.68, 4.83, 23.63], [0.17, 8.35, 21.6], [4.54, 4.75, 19.68]], "relaxed_positions_A": [[-1.45, 4.35, 7.28], [-2.89, 5.8, 7.03], [2.9, 8.69, 9.08], [-1.45, 4.35, 9.19], [-1.45, 4.35, 11.23], [-2.9, 2.9, 11.23], [-2.72, 2.87, 13.17], [-1.48, 4.43, 13.29], [-1.53, 4.38, 15.38], [-2.88, 2.88, 15.26], [-2.76, 2.7, 17.15], [-1.62, 4.32, 17.59], [-1.45, 7.25, 7.28], [-2.89, 8.7, 7.03], [-2.9, 5.79, 9.08], [-1.45, 7.24, 9.19], [-1.45, 7.25, 11.23], [-2.9, 5.8, 11.23], [-3.1, 5.8, 13.19], [-1.49, 7.22, 13.3], [-1.44, 7.25, 15.44], [-2.92, 5.81, 15.27], [-2.85, 5.82, 17.21], [-1.49, 7.25, 17.57], [1.45, 1.45, 7.28], [0.0, 2.9, 7.03], [0.0, 11.59, 9.08], [-4.34, 7.24, 9.19], [1.45, 1.45, 11.23], [0.0, 0.0, 11.23], [-5.59, 5.78, 13.19], [1.43, 1.56, 13.29], [-4.31, 7.28, 15.37], [-5.77, 5.78, 15.27], [-5.85, 5.76, 17.22], [1.4, 1.52, 17.41], [1.45, 4.35, 7.28], [0.0, 5.8, 7.03], [0.0, 2.9, 9.08], [1.45, 4.35, 9.19], [1.45, 4.35, 11.23], [0.0, 2.9, 11.23], [-0.18, 2.92, 13.18], [1.43, 4.33, 13.28], [1.45, 4.32, 15.4], [-0.02, 2.91, 15.25], [-0.13, 3.1, 17.14], [1.42, 4.45, 17.57], [1.45, 7.25, 7.28], [0.0, 8.7, 7.03], [0.0, 5.79, 9.08], [1.45, 7.24, 9.19], [1.45, 7.25, 11.23], [0.0, 5.8, 11.23], [0.01, 5.82, 13.2], [1.47, 7.27, 13.28], [1.47, 7.28, 15.4], [0.0, 5.81, 15.29], [-0.16, 5.67, 17.19], [1.48, 7.15, 17.54], [-4.35, 4.35, 7.28], [-5.79, 5.8, 7.03], [0.0, 8.69, 9.08], [-4.34, 4.35, 9.19], [1.45, 10.15, 11.23], [0.0, 8.7, 11.23], [-0.04, 8.67, 13.18], [1.47, 10.03, 13.29], [1.42, 10.11, 15.37], [-0.03, 8.68, 15.34], [0.03, 8.59, 17.28], [1.5, 10.07, 17.42], [4.35, 4.35, 7.28], [2.9, 5.8, 7.03], [-2.9, 8.69, 9.08], [-1.45, 10.14, 9.19], [-1.45, 10.15, 11.23], [2.9, 2.9, 11.23], [2.94, 2.91, 13.18], [-1.41, 10.16, 13.3], [-1.46, 10.14, 15.45], [-2.87, 8.71, 15.34], [2.85, 3.04, 17.28], [-1.41, 10.13, 17.59], [-1.45, 1.45, 7.28], [-2.89, 2.9, 7.03], [2.9, 5.79, 9.08], [-1.45, 1.45, 9.19], [-1.45, 1.45, 11.23], [2.9, 5.8, 11.23], [2.89, 5.79, 13.19], [4.39, 7.16, 13.29], [4.42, 7.21, 15.38], [2.9, 5.78, 15.28], [3.06, 5.88, 17.18], [-1.28, 1.46, 17.57], [-0.88, 4.67, 32.97], [-2.04, 6.99, 31.17], [-0.88, 4.68, 29.26], [-2.04, 6.99, 27.27], [-0.88, 4.67, 25.37], [-1.97, 7.0, 23.41], [-0.83, 4.5, 21.38], [-1.74, 7.03, 19.77], [2.6, 3.51, 32.97], [1.44, 5.83, 31.17], [2.6, 3.52, 29.26], [1.44, 5.83, 27.27], [2.6, 3.52, 25.37], [1.44, 5.83, 23.38], [2.42, 3.46, 21.54], [1.46, 5.92, 19.52], [3.76, 6.99, 32.97], [-3.2, 3.52, 31.17], [3.76, 7.0, 29.26], [-3.2, 3.52, 27.27], [3.75, 6.99, 25.37], [-3.13, 3.5, 23.48], [3.75, 7.19, 21.37], [-3.54, 4.09, 19.51], [-4.36, 5.83, 32.97], [0.28, 2.36, 31.17], [-4.36, 5.84, 29.26], [0.28, 2.36, 27.27], [-4.36, 5.83, 25.37], [0.21, 2.36, 23.48], [-4.36, 5.82, 21.82], [0.65, 1.73, 19.49], [0.28, 8.15, 32.97], [4.91, 4.68, 31.17], [0.28, 8.16, 29.26], [4.91, 4.67, 27.27], [0.28, 8.15, 25.37], [4.84, 4.68, 23.42], [0.43, 8.22, 21.56], [4.62, 4.62, 19.79]], "largest_force_eV_per_A": 0.069}, "run_times": ["structure search with the learned potential PET-MAD and D3 (136 atoms): 317 s on 16 vCPUs (AMD EPYC).", "r²SCAN+rVV10 relaxation of a slab in our DFT code, 4 runs (40 to 136 atoms): 146 to 1,127 s each on 16 vCPUs (Intel Xeon).", "r²SCAN+rVV10 single point of a slab in our DFT code, 3 runs (40 to 136 atoms): 23 to 336 s each on 16 vCPUs (Intel Xeon)."]}